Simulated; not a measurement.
{"formula": "As2S3", "space_group": "P-1", "property": "point defect", "of": {"defect": "S vacancy", "site": ["S", "2i", 0.311, 0.7761, 0.6228]}, "method": {"name": "r²SCAN+rVV10 supercell at one k-point, searched from several starting structures in PBEsol, corrected for its size, and set against HSE06's band edges", "program": "VASP 6.6.1, with our DFT code for the band edges and the permittivity, and pydefect 0.10.1 for the correction", "known_error": "Seven anion vacancies' levels were 0.6 eV from measured ones on average; formation energies were 0.5 eV off for Schottky and Frenkel pairs, nearly all in halides, and a like calculation of neutral oxygen vacancies was 0.8 eV off."}, "notes": ["Only the nearest neighbours are listed, so longer bonds may be left out.", "The remaining notes are on the crystal's structure and ground state.", "A real form can lie above another if it is made at high pressure or temperature. DFT can also misrank two forms, as r²SCAN puts rutile above anatase, and hcp Co above bcc.", "The gap in r²SCAN+rVV10 is typically 20 to 30% too narrow, by our tests."], "caution": "Some of these results are doubtful; see the notes after them.", "values": {"stable_charges": null, "transition_levels": null, "formation_energy_with_fermi_level_at_valence_band_top_eV": null, "formation_energy_with_fermi_level_in_mid_gap_eV": null}, "structure": {"cell": {"a": 5.759, "b": 8.807, "c": 10.266, "alpha": 77.9, "beta": 76.19, "gamma": 89.85}, "sites": [["As", "2i", 0.0648, 0.1369, 0.3318], ["As", "2i", 0.1881, 0.8271, 0.1626], ["As", "2i", 0.3766, 0.6764, 0.8339], ["As", "2i", 0.3911, 0.3616, 0.6723], ["S", "2i", 0.0543, 0.2759, 0.6262], ["S", "2i", 0.0985, 0.0804, 0.1213], ["S", "2i", 0.2475, 0.4236, 0.881], ["S", "2i", 0.2427, 0.3802, 0.2523], ["S", "2i", 0.311, 0.7761, 0.6228], ["S", "2i", 0.4986, 0.1182, 0.7556]], "relaxed_in": "r²SCAN+rVV10", "starting_structure": "a measured one from the Crystallography Open Database"}, "ground_state": {"method": "r²SCAN+rVV10", "program": "our DFT code", "energy_above_hull_meV_per_atom": 6, "magnetic_order": "none"}, "notes_on_the_results": {"notes": ["Charges from +2 to −2 were calculated, in a supercell of 60 atoms whose images lie 10.5 Å apart. There, at one mean-value k-point, away from Γ, VASP relaxed 14 defect structures with PBEsol, and then, with r²SCAN+rVV10, the best at each charge that the defect held. A relaxation stops, often at its first step in the second functional, once it is predicted to gain under 4 meV more in the first or 8 meV in the second, and that gain is counted. One that runs out of steps may have up to 50 meV left. The size correction (after Kumagai and Oba) uses a static permittivity of 5.6 to 9.5 by axis. Of two sites it is on the one that is lowest at a charge of +2, by 0.13 eV in PBEsol. Its other charges were started only there, and on another site its levels may differ. Of the six sites that S has, only three were calculated.", "The band edges are HSE06's, by our DFT code, 2.6 eV apart. Aligned by the mean electrostatic potential, HSE06's valence-band top lies 0.31 eV below r²SCAN+rVV10's, and its conduction-band bottom 0.30 eV above r²SCAN+rVV10's, whose gap is 2.03 eV with the supercell's settings. Unless it is said below, a deep level stays put while those edges move, so its depth changes by that edge's shift.", "The defect's levels aren't settled, since at a charge of −2 the whole cell rearranged. Started from the same rearrangement, the perfect supercell gains nothing that matters in PBEsol, so the rearrangement is the defect's own, and reaches too far for this cell.", "The study goes on without counting those runs of the defect, so none of the numbers below is settled. That leaves no calculated state at a charge of −2, though one there may be stable. It may lie far lower, so any formation energy below may be far too high, and any charge beyond those that were calculated is a guess. As the Fermi level rises through the gap, the defect's charge goes from +1 to 0, then −1. (+1/0) lies 0.12 eV above the valence-band top and 2.52 eV below the conduction-band bottom. (0/−1) lies 2.43 eV above the valence-band top and 0.21 eV below the conduction-band bottom.", "At a charge of +1, with one unpaired electron and 69% of the atoms' spin on two As and three S, one As atom nearby moves 1.1 Å towards the site, and then has 2 S at 2.23 Å. At a charge of 0, its 2 nearest As (at first 2.28 Å away) move by up to 0.7 Å inwards. At a charge of −1, with one unpaired electron and 52% of the atoms' spin on two As and one S, its 2 nearest As (at first 2.28 Å away) move by up to 0.5 Å inwards.", "Formation energy, not settled: 0.78 eV with the Fermi level in mid-gap (0.67 eV at the valence-band top and 0.58 eV at the conduction-band bottom), under the conditions of growth that favour the defect most, with a chemical potential, counted from the element at 0 K, of −0.18 eV for S, in equilibrium with solid As₄S₄ from the Materials Project. Under the conditions that favour it least, it costs 0.18 eV more.", "At a charge of −1 the defect can capture a hole from the valence-band top, which frees 2.43 eV. Its luminescence isn't settled, since its levels aren't, so these numbers are only for information. The atoms then move, by 4.5 amu^½ Å in mass-weighted distance, and give 0.30 eV to phonons, so the emission peaks at 2.13 eV. Of that relaxation, 0.05 eV is the correction for the cell's size, mostly for the ions' polarisation beyond it. The motion and its forces are only those within the cell. By the forces that set off that motion, the phonons' mean energy is 22 meV, and so the Huang–Rhys factor is 14. That makes the band 0.19 eV wide at half its height in the cold, and 0.30 eV at 300 K. The two states' parabolas cross 3.8 eV up, which is the classical barrier to capture without light. Any error in HSE06's gap passes into these energies.", "At a charge of −2 at least one starting structure didn't settle, or rearranged the whole cell, and is left out. It didn't settle on every site, so a lower one may have been missed.", "These further numbers aren't settled. A state at a charge of −2 isn't counted, since the whole cell rearranged. If it is counted, then by r²SCAN+rVV10's own states, at +2, +1, 0, −1 and −2, (0/−2) lies 0.43 eV below the conduction-band bottom.", "The test by which the rearrangement is called the defect's own counts from a perfect supercell that had already rearranged with no defect. By PBEsol, that cell's atoms had moved by 0.23 Å in the root mean square, and it had fallen by 0.14 eV (2 meV per atom). So at the search's rough settings the crystal itself isn't stable, and the rearrangement may not be the defect's own.", "The remaining notes are on the crystal's structure and ground state.", "The crystal lies 6 meV per atom above another structure of this formula, a measured one (COD 9008211) in space group P2_1/c."]}, "run_times": {"this_property": ["Our DFT code, r²SCAN single point (20 atoms, 24 k-points): 14 s on 4 vCPUs (AMD EPYC).", "Our DFT code, r²SCAN single point (20 atoms, 84 k-points): 11 s on 16 vCPUs (AMD EPYC).", "Our DFT code, r²SCAN single point with band energies, 4 runs (20 atoms): from 8 s (24 k-points, bands at 30 k-points) to 17 s (24 k-points, bands at 85 k-points) on 16 vCPUs (AMD EPYC), summing to 44 s.", "Our DFT code, HSE06 single point with band energies (20 atoms, 24 k-points, bands at 3 k-points): 2.2 min on 32 vCPUs (AMD EPYC).", "Our DFT code, r²SCAN DFPT Γ-point phonons, permittivity and Born charges with their ground state (20 atoms, 36 k-points, further k-points of its own for the field's response): 1.7 min on 16 vCPUs (AMD EPYC).", "pydefect, finite-size charge corrections, 16 runs: 2 to 4 s each on 4 vCPUs, summing to 45 s.", "Its runs, timed or not, include those on the perfect crystal, and any on an element, but not those behind its hull of competing phases."]}}